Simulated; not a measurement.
{"formula": "CaAgSb", "space_group": "P6_3mc", "property": "lattice thermal conductivity", "of": {"temperature_K": 600}, "method": {"name": "the phonons' Boltzmann equation with three-phonon, four-phonon and isotope scattering, and wave-like tunnelling between branches, on forces from r²SCAN+rVV10", "program": "The DFT code, phono3py 4.13 and FourPhonon 1.3, with our own scripts for the force constants", "known_error": "In our tests near 300 K, some in PBEsol, crystals that were too anharmonic for this method or had imaginary modes came out at 0.3 to 4 times the measured value."}, "notes": ["The crystal is taken as perfectly ordered, and any mixing of its elements on one kind of site, as in a solid solution, would usually lower the conductivity, and greatly if their masses differ widely.", "Wavevectors q are in the reciprocal axes of the conventional cell.", "The values leave out spin–orbit coupling.", "The remaining notes are on the crystal's structure and ground state.", "With spin–orbit coupling a gap in r²SCAN+rVV10 is usually too narrow, so it needn't be nearer the real one than the gap without."], "caution": "Some of these results are doubtful; see the notes after them.", "values": {"conductivity_W_per_m_K": null}, "structure": {"cell": {"a": 4.718, "c": 7.642}, "sites": [["Ca", "2a", 0, 0, 0], ["Ag", "2b", "1/3", "2/3", 0.1928], ["Sb", "2b", "1/3", "2/3", 0.7847]], "relaxed_in": "r²SCAN+rVV10", "starting_structure": "a calculated one from the Open Quantum Materials Database"}, "ground_state": {"method": "r²SCAN+rVV10", "program": "dft", "energy_above_hull_meV_per_atom": 6, "magnetic_order": "none"}, "notes_on_the_results": {"notes": ["The conductivity isn't settled, since in displacements as large as thermal motion's at 600 K the cubic forces are 30.8% of the harmonic ones, and we trust force constants of the lattice at rest only up to 30%. The fitted force constants give no imaginary phonon.", "Its phonons' widths are on average 13.7% of their frequencies, where we trust this perturbation theory only up to 8%. Without four-phonon scattering, whose calculated rates are unsure once they are so high, the mean width would be 5.5%. The solution itself came to 0.66 W/(m K), as a mean over directions. That and the figures below may be far off, and count as no values. In our tests, crystals that were too anharmonic mostly came out at 0.4 to 0.9 times their measured conductivities, but CuI at 4 times. The force constants were fitted to the forces in 124 randomly displaced supercells, with Born charges found by perturbation theory with r²SCAN.", "By direction, the solution came to 0.64 W/(m K) in the plane of a and b, and 0.70 along c.", "The heat capacity is 1.67 MJ/(m³ K). In displacements as large as classical thermal motion's, the cubic forces are 31% of the harmonic ones. The strongest bonds set that figure, which says little of a loosely held atom. Over all the modes, most of which carry little heat, the phonons' widths are on average 13.7% of their frequencies, and would be 5.5% without four-phonon scattering. Four-phonon collisions make 32% of the scattering of those that carry the heat.", "Half of the heat is carried by phonons below 39 cm⁻¹, and nine tenths below 171, in a spectrum that reaches 223. Half is carried by free paths of over 5.7 nm, in modes that hold 0.74% of the heat capacity. Half is carried by phonons that are faster than 2.0 km/s, and half by those that live longer than 2.9 ps. These medians follow whichever modes still carry the heat, so more scattering can raise them.", "By frequency, in steps of 20 cm⁻¹ from zero, the shares of the heat are 23, 30, 16, 9, 2, 1, 3, 2, 6 and 7%, with 1% above 200. By branch, counted from the lowest at each wavevector, the first 6 carry 21, 20, 28, 5, 2 and 1%, and the other 12 together 22%.", "These are the 8 modes with the largest shares of the heat on this mesh of 2,025 wavevectors, each with its number of equivalent wavevectors, its frequency, speed and lifetime, and their joint share: branch 3 at q = (1/15, 0, 0), ×6, 23 cm⁻¹, 4.2 km/s, 16 ps, 8.2%; branch 1 at q = (1/15, 0, 0), ×6, 11 cm⁻¹, 2.0 km/s, 57 ps, 7.1%; branch 2 at q = (1/15, 0, 1/9), ×12, 16 cm⁻¹, 2.2 km/s, 19 ps, 4.7%; branch 2 at q = (1/15, 0, 0), ×6, 13 cm⁻¹, 2.4 km/s, 20 ps, 3.4%; branch 3 at q = (1/15, 1/15, 0), ×6, 39 cm⁻¹, 3.8 km/s, 8.9 ps, 2.9%; branch 1 at q = (1/15, 0, 1/9), ×12, 16 cm⁻¹, 2.1 km/s, 11 ps, 2.5%; branch 3 at q = (1/15, 0, 1/9), ×12, 30 cm⁻¹, 3.9 km/s, 3.0 ps, 2.3%; branch 1 at q = (1/15, 1/15, 0), ×6, 20 cm⁻¹, 2.0 km/s, 16 ps, 1.4%. The modes nearest Γ also stand for the longer waves that the mesh misses, so their shares, and those of the lowest frequencies, depend on the mesh. The four-phonon rates are sampled at random, so the lifetime and share of a mode that is scattered mostly that way can be far off.", "It would be 51% higher without four-phonon scattering, the same with one isotope of each element, and 1% higher by relaxation times. Tunnelling between modes gives 22% of it, or 0.14 W/(m K), which is left out of the shares of the heat above. Our own correction for the longest sound waves, which phono3py's mesh samples poorly, gives 11% of the conductivity. In grains of 100 nm, whose walls scatter every phonon, it is 0.57 W/(m K), or 86% as much. That includes 0.14 W/(m K) of tunnelling, which was calculated again with the walls' scattering added to the modes' widths. Of the heat in those grains, tunnelling aside, half is carried below 47 cm⁻¹ and nine tenths below 177, and the lowest three branches carry 63%. With tunnelling, the conductivity within such a grain is 0.53 W/(m K) along a, 0.53 along b and 0.64 along c. Tunnelling isn't calculated again for the mean values without four-phonon scattering and with one isotope of each element, but is held at 0.14 W/(m K).", "By the fitted force constants, the lowest optical mode at Γ is 68 cm⁻¹, moving the atoms mostly along c, with 100% of its kinetic energy on Ag; and the lowest mode of the waves that double the cell, at M, is 45 cm⁻¹, moving the atoms mostly perpendicular to c, with 52% of its kinetic energy on Ag, 37% on Sb and 11% on Ca. A mode can be low because its atoms are heavy, so these shares needn't show which atom is held most loosely.", "At 600 K its phonons are strongly damped. Heat then also shifts their frequencies, which is left out, and can change the value by a third or more.", "A separate calculation of its harmonic spectrum, by frozen waves, found no imaginary mode at its own wavevectors.", "The remaining notes are on the crystal's structure and ground state.", "The crystal lies 6 meV per atom above another structure of this formula, one built by analogy with a form of CaAgAs, in space group P-62m.", "In r²SCAN+rVV10, a gap as narrow as this crystal's is often half the real one, or less."]}, "run_times": {"this_property": ["Drawing of randomly displaced supercells: 1 s on 4 vCPUs (AMD EPYC).", "r²SCAN+rVV10 single point, 128 runs: from 8 s (18 atoms, 3×3×3 k-mesh) to 51 s (30 atoms, 60 k-points) on 16 vCPUs, summing to 43 min.", "r²SCAN DFPT permittivity and Born charges with their ground state (6 atoms, 196 k-points, 2,025-point k-mesh for the density and further k-points of its own for the field's response): 3.0 min on 4 vCPUs (AMD EPYC).", "phono3py and FourPhonon, phonon Boltzmann transport with three-phonon scattering and randomly sampled four-phonon processes, after a fit of force constants to given forces (6 atoms, 2,025 three-phonon q-points): 2.5 min on 16 vCPUs (Intel Xeon).", "Together these used 12 vCPU-hours."]}}